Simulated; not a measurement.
{"formula": "Er", "space_group": "P6_3/mmc", "property": "optical response and colour of a metal", "method": {"name": "r²SCAN", "program": "our DFT code", "known_error": "In our tests on 21 metals, its reflectance near 633 nm missed the measured one by 4 percentage points in the median, but by 19 to 28 in copper, TiN and AuAl₂, and in an earlier test by 38 in VN."}, "notes": ["The spectrum is that of independent particles, without local fields or spin–orbit coupling. The free electrons' damping isn't calculated, but taken as 0.1 eV. The transitions between bands are smeared by 0.1 eV, and their lifetimes, which would smooth peaks and dips, are left out.", "A reflectance is a flat surface's at normal incidence, and the colour is that of its mirror reflection in daylight. They and ε are means over polarisations. The film is free-standing and has that mean ε, and the sunlight is AM1.5G. The sphere is far smaller than the wavelength, and a value for a range is a mean over photon energy.", "These are the figures of the magnetic order that is given, and can change much with that order. The plasma energy and colour can be far off if the moments are false. The 4f electrons of Er are held in the core, so every transition from or to them is missing.", "The lowest plasmon is taken as the first energy at which ε₁ rises through zero with an ε₂ under 2, or under 5 if that zero is sharp. The strongest peak of energy loss can lie far higher.", "The remaining notes are on the crystal's structure and ground state.", "Er is calculated as trivalent, with its 4f electrons held in the core, so their moment and levels are left out. Its PAW file is pslibrary's, regenerated with an added f projector that was set by agreement with VASP.", "r²SCAN can give a metal moments that are too large, or that the real one lacks, and can choose the wrong order."], "structure": {"cell": {"a": 3.553, "c": 5.693}, "sites": [["Er", "2c", "1/3", "2/3", 0.25]], "relaxed_in": "r²SCAN", "starting_structure": "a measured one from the Crystallography Open Database"}, "values": {"unscreened_plasma_energy_of_free_electrons_eV": 3.4, "least_unscreened_plasma_energy_over_polarisations_eV": 3.17, "polarisation_of_plasmon_and_onset": "along c", "lowest_plasmon_eV": 7.48, "interband_onset_eV": null, "reflectance_percent": {"450 nm": 53, "550 nm": 54, "633 nm": 50, "650 nm": 51}, "permittivity_at_633_nm": {"ε1": 2.1, "ε2": 18}, "interband_ε2": {"0.5 eV": 25, "0.75 eV": 23, "1 eV": 23, "1.25 eV": 23, "1.5 eV": 21, "2 eV": 18, "3 eV": 13, "5 eV": 3.2}, "colour_CIELAB": {"L*": 78, "a*": -2, "b*": 0, "C*": 2}, "sunlight_absorbed_by_an_opaque_piece_percent": 46, "daylight_through_a_10_nm_film_percent": 24, "width_of_hyperbolic_range_eV": 0.0, "absorption_of_a_small_sphere_in_water_um2_per_um3": {"400 to 700 nm": 16, "700 to 1350 nm": 5.8}, "mean_interband_ε2_from_800_to_2500_nm": 23}, "ground_state": {"method": "r²SCAN", "program": "our DFT code", "energy_above_hull_meV_per_atom": 0, "magnetic_order_without_4f_moments": "ferromagnetic"}, "notes_on_the_results": {"notes": ["The free electrons' plasma energy is 3.40 eV (3.2 across c and 3.8 along c). The plasmon is given for light polarised along c, where the crystal conducts best. That polarisation's ε₁ first rises through zero at 0.71 eV, but with an ε₂ of 19 that is too damped to count as a plasmon. The lowest zero that is sharp, or has little loss, is the plasmon at 7.48 eV. By axis, the lowest plasmons are: 7.98 eV (a zero at 0.82 eV is too damped) across c and 7.48 eV (a zero at 0.71 eV is too damped) along c.", "Up to 8 eV, the mean ε₂ of the transitions between bands has local peaks of 25 at 0.5 eV and 4.2 at 5.8 eV. For light polarised along c, the ε₂ of the transitions between bands is already over 1 at 0.3 eV, the lowest energy that is looked at, so no onset is given. A clear window, in which it stays under 1 just above the plasmon, is looked for only where the plasmon lies under 5 eV.", "At 633 nm, depending on the polarisation, it reflects 49% across c and 53% along c, a contrast of 4 points.", "Between 0.5 and 5 eV, a small sphere of it in water absorbs with its most prominent peak at 4.59 eV, where its cross-section for each volume is 120 μm² per μm³ and ε is −2.8 + 3.4i for the polarisation that absorbs most. The sphere's plasmon needs ε₁ near −3.5 and a small ε₂.", "From 7.49 eV to 7.98 eV, ε₁ is negative for one polarisation and positive for another, and that is the widest of several such stretches. But to count as hyperbolic it has to be larger in size than ε₂ in both, and no such range is 0.05 eV wide. Within that stretch it comes nearest at 7.80 eV, where ε is −0.47 + 2.4i across c and 0.69 + 1.3i along c."]}, "run_times": {"this_property": ["Our DFT code, r²SCAN single point with independent-particle optics (2 atoms, 4,332 k-points, 28 empty bands, spin-polarised): 3.2 min on 4 vCPUs (AMD EPYC)."]}}